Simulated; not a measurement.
{"formula": "La3Al", "space_group": "Pm-3m", "property": "plasma frequency and Fermi velocity", "method": {"name": "r²SCAN", "program": "The DFT code and BoltzTraP2 26.3.1", "known_error": "In our tests on 28 metals, its plasma frequencies missed the measured ones by 13% in the median and were mostly too high, most of all in the magnets Fe and FeSn, at 1.7 and 2.6 times the measured."}, "notes": ["BoltzTraP2 interpolated the bands from 84 irreducible k-points. The sums over the Fermi surface are at 300 K, without spin–orbit coupling. The plasma frequency is Drude's, unscreened. All electrons are taken to have one mean free path λ, which isn't calculated. Correlations that make electrons heavier are left out.", "The remaining notes are on the crystal's structure and ground state.", "A real form can lie above another if it is made at high pressure or temperature. DFT can also misrank two forms, as r²SCAN puts rutile above anatase, and hcp Co above bcc."], "caution": "The crystal's structure or ground state is in some doubt; see the notes after the results.", "structure": {"cell": {"a": 4.985}, "sites": [["La", "3c", 0, 0.5, 0.5], ["Al", "1a", 0, 0, 0]], "relaxed_in": "r²SCAN", "starting_structure": "a calculated one from the Materials Project"}, "values": {"plasma_frequency_eV": 4.11, "rms_fermi_velocity_1e5_m_per_s": 3.64, "resistivity_times_mean_free_path_1e-16_ohm_m2": 11.8}, "ground_state": {"method": "r²SCAN", "program": "dft", "energy_above_hull_meV_per_atom": 39, "magnetic_order": "none"}, "notes_on_the_results": {"notes": ["On their own k-mesh, these sums have 1.51 states per eV and atom at the Fermi level.", "The remaining notes are on the crystal's structure and ground state.", "The crystal lies 39 meV per atom above another structure of this formula, one from the Materials Project in space group P6_3/mmc."]}, "run_times": {"this_property": ["r²SCAN single point with band energies, 3 runs (4 atoms, 500 k-points): from 6 s (bands at 40 k-points) to 17 s (bands at 320 k-points) on 4 vCPUs (AMD EPYC), summing to 31 s.", "BoltzTraP2, band interpolation and Boltzmann transport, 2 runs (4 atoms, 4 bands): 5 s (84 irreducible k-points) and 6 s (40 irreducible k-points) on 4 vCPUs (AMD EPYC).", "Together these used 2.8 vCPU-minutes."]}}